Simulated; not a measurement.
{"material": "amorphous Ta₀.₈La₀.₂O₂.₃ on InAs", "family": "amorphous insulators on silicon, germanium and other cubic channels", "design": {"channel": "InAs", "host": "Ta", "guest": "La", "share": 0.2, "nitrogen": 0}, "what": "one periodic stack of amorphous Ta₀.₈La₀.₂O₂.₃ and InAs(001), with two interfaces", "formula": "In48La9Ta35As40O113", "method": "A stack is periodic, with two abrupt interfaces on InAs(001), and has no native oxide, interlayer, hydrogen or fixed charge. Both of the channel's faces end in In. The insulator has just enough extra anions to take the electrons of the faces' cut bonds. The insulator was melted and quenched between the faces by the learned potential PET-MAD, with every mass set to 25 u, under restraints that keep the channel whole, its back bonds free of anions, the anions apart and the film unpolarised. Then r²SCAN relaxed it for up to about eight steps at one k-point, with the channel's inner planes held, and lined up the two sides by the potentials at their atoms. The insulator's edges are medians over 6 cells of the glass alone, which PET-MAD quenched and r²SCAN relaxed. They are from PBE0 with 1/ε∞ of exact exchange, in one snapshot of PET-MAD's zero-point and 300 K vibrations. The channel's edges are HSE06's at r²SCAN's lattice, with the valence edge raised as spin–orbit coupling raises r²SCAN's. The code is our DFT code, but for the channel's lattice and spin–orbit shift and the glass's ε∞, which are VASP's.", "check_against_measurements": {"summary": "This method failed its check, against internal photoemission from one group on 12 channels and photoemission from seven groups on silicon. Between channels, a change in the insulator's conduction edge over the channel's valence edge was 0.68 eV off (root mean square), where 0.5 was allowed and predicting no change gives 0.70. A change of insulator was 0.69 eV off for electrons, against 0.64, and 0.87 for holes, against 0.92. Without silica, both were about twice as far off as predicting no change. Against internal photoemission, the conduction edges of insulators other than silica lay 0.5 eV too low on silicon, on average, and 0.5 eV too high on germanium. Barriers for holes were 0.7 eV too high on average, and Al₂O₃'s and HfO₂'s on silicon 0.9 to 2.3 eV too high. Nine of the alloy channels weren't compared, SiGe among them. The channel's gap, which the barrier for electrons subtracts, is unchecked, as are the density, the permittivity and the bonds.", "properties": {}}, "caveats": ["The potential feels no long-range field, and it sets where the ions near the interface end up, and so the interface's dipole. Melting eight pairs again in r²SCAN moved their mean barriers by up to 0.7 eV, and the standard errors leave that out.", "A stack has a gap if r²SCAN gives it over 0.3 eV at its one k-point. The others are averaged in, and the mean is unsound if they are the majority.", "By our own rule, a cell is partly crystallised if its cations' strongest Bragg peak is over half a perfect crystal's. Glassy ones have 0.15 to 0.4 of it, and some lie between.", "The hybrid's gaps of these glasses can miss those of real films by about 2 eV either way. Silica's is 9.9 eV against a measured 8.9 (Afanas'ev and Stesmans, 2000)."], "this_stack": {"electron_barrier_ev": 2.964, "hole_barrier_ev": 2.49, "r2scan_gap_at_one_k_point_ev": 1.156}, "mean_of_all_stacks": {"electron_barrier_ev": 2.862, "hole_barrier_ev": 2.591, "percent_with_a_gap": 100.0}, "partly_crystallised": false, "strongest_bragg_peak_of_the_cations": 0.181, "mean_atom_of_the_channel_faces": {"bonds_to_insulator_anions": 2.438, "bonds_to_insulator_cations": 0.0, "bonds_along_the_face": 0.0, "share_with_under_four_bonds": 0.062}, "largest_force_left_ev_angstrom": 0.443, "quench_ps": 13.8, "structure_from_learned_potential": {"lattice_angstrom": [[12.219, 0.0, 0.0], [0.0, 12.219, 0.0], [0.0, 0.0, 33.44]], "sites_fractional": [["In", 0.0326, 0.0352, 0.4469], ["In", 0.1945, 0.2106, 0.4571], ["In", 0.9979, 0.4834, 0.4631], ["In", 0.2559, 0.7462, 0.4621], ["In", 0.5215, 0.0071, 0.4468], ["In", 0.7308, 0.2462, 0.4565], ["In", 0.4926, 0.5405, 0.4557], ["In", 0.7516, 0.7364, 0.4648], ["As", 0.1206, 0.3739, 0.4102], ["As", 0.3669, 0.1249, 0.4139], ["As", 0.1326, 0.8696, 0.4115], ["As", 0.369, 0.6402, 0.4046], ["As", 0.6131, 0.3882, 0.4153], ["As", 0.8722, 0.143, 0.4093], ["As", 0.6443, 0.8662, 0.4096], ["As", 0.8811, 0.6211, 0.4166], ["In", 0.0008, 0.2565, 0.3635], ["In", 0.2522, 0.9973, 0.3657], ["In", 0.9998, 0.7502, 0.3674], ["In", 0.2483, 0.4992, 0.3656], ["In", 0.4971, 0.2529, 0.3681], ["In", 0.757, 0.0051, 0.3657], ["In", 0.5072, 0.7553, 0.3639], ["In", 0.7506, 0.5004, 0.3685], ["As", 0.125, 0.125, 0.3197], ["As", 0.375, 0.375, 0.3197], ["As", 0.125, 0.625, 0.3197], ["As", 0.375, 0.875, 0.3197], ["As", 0.625, 0.125, 0.3197], ["As", 0.875, 0.375, 0.3197], ["As", 0.625, 0.625, 0.3197], ["As", 0.875, 0.875, 0.3197], ["In", 0.0, 0.0, 0.274], ["In", 0.25, 0.25, 0.274], ["In", 0.0, 0.5, 0.274], ["In", 0.25, 0.75, 0.274], ["In", 0.5, 0.0, 0.274], ["In", 0.75, 0.25, 0.274], ["In", 0.5, 0.5, 0.274], ["In", 0.75, 0.75, 0.274], ["As", 0.125, 0.375, 0.2284], ["As", 0.375, 0.125, 0.2284], ["As", 0.125, 0.875, 0.2284], ["As", 0.375, 0.625, 0.2284], ["As", 0.625, 0.375, 0.2284], ["As", 0.875, 0.125, 0.2284], ["As", 0.625, 0.875, 0.2284], ["As", 0.875, 0.625, 0.2284], ["In", 0.0, 0.25, 0.1827], ["In", 0.25, 0.0, 0.1827], ["In", 0.0, 0.75, 0.1827], ["In", 0.25, 0.5, 0.1827], ["In", 0.5, 0.25, 0.1827], ["In", 0.75, 0.0, 0.1827], ["In", 0.5, 0.75, 0.1827], ["In", 0.75, 0.5, 0.1827], ["As", 0.125, 0.125, 0.137], ["As", 0.375, 0.375, 0.137], ["As", 0.125, 0.625, 0.137], ["As", 0.375, 0.875, 0.137], ["As", 0.625, 0.125, 0.137], ["As", 0.875, 0.375, 0.137], ["As", 0.625, 0.625, 0.137], ["As", 0.875, 0.875, 0.137], ["In", 0.0041, 0.9984, 0.0935], ["In", 0.2551, 0.2475, 0.0911], ["In", 0.9873, 0.5086, 0.0943], ["In", 0.2495, 0.7591, 0.0913], ["In", 0.5034, 0.9958, 0.0899], ["In", 0.7489, 0.2509, 0.0902], ["In", 0.5082, 0.4908, 0.0898], ["In", 0.7402, 0.7558, 0.0929], ["As", 0.1127, 0.3762, 0.0539], ["As", 0.3909, 0.1316, 0.0423], ["As", 0.1285, 0.885, 0.0437], ["As", 0.3861, 0.6341, 0.0485], ["As", 0.6174, 0.3581, 0.0387], ["As", 0.8917, 0.1328, 0.0494], ["As", 0.6147, 0.8615, 0.0421], ["As", 0.8586, 0.6267, 0.0487], ["In", 0.0116, 0.264, 0.9975], ["In", 0.2336, 0.0426, 0.0008], ["In", 0.9947, 0.7474, 0.0072], ["In", 0.2234, 0.5299, 0.0177], ["In", 0.5238, 0.2108, 0.9805], ["In", 0.7869, 0.9709, 0.0182], ["In", 0.4698, 0.7333, 0.9851], ["In", 0.7381, 0.4997, 0.0002], ["O", 0.6728, 0.6696, 0.7823], ["La", 0.3559, 0.4643, 0.6221], ["O", 0.9258, 0.75, 0.6576], ["O", 0.6933, 0.059, 0.8906], ["Ta", 0.2328, 0.3268, 0.9503], ["O", 0.2573, 0.8515, 0.7358], ["O", 0.2985, 0.7527, 0.967], ["O", 0.3494, 0.4924, 0.6927], ["O", 0.8006, 0.0083, 0.5452], ["Ta", 0.0323, 0.7625, 0.6078], ["O", 0.1855, 0.3785, 0.6357], ["O", 0.6269, 0.6691, 0.8811], ["O", 0.1211, 0.2654, 0.7898], ["O", 0.5117, 0.6333, 0.7316], ["Ta", 0.8657, 0.8409, 0.7027], ["O", 0.8023, 0.2434, 0.8772], ["O", 0.958, 0.7877, 0.8752], ["Ta", 0.5649, 0.5477, 0.9085], ["O", 0.1065, 0.654, 0.7286], ["O", 0.8518, 0.3957, 0.4804], ["O", 0.9863, 0.3075, 0.652], ["O", 0.4849, 0.546, 0.801], ["O", 0.0916, 0.3995, 0.9538], ["Ta", 0.4277, 0.9152, 0.7148], ["O", 0.1787, 0.6961, 0.8908], ["O", 0.5835, 0.8034, 0.8289], ["O", 0.9042, 0.9454, 0.4722], ["O", 0.472, 0.8294, 0.7589], ["O", 0.5399, 0.4129, 0.6451], ["Ta", 0.9955, 0.5454, 0.9451], ["Ta", 0.1946, 0.924, 0.5496], ["O", 0.9077, 0.8305, 0.5802], ["O", 0.3487, 0.8823, 0.6665], ["O", 0.5051, 0.2226, 0.7656], ["O", 0.3583, 0.285, 0.5903], ["O", 0.8557, 0.5333, 0.6763], ["Ta", 0.8048, 0.0263, 0.7818], ["O", 0.7594, 0.8459, 0.912], ["Ta", 0.3987, 0.7916, 0.6183], ["O", 0.2556, 0.3509, 0.896], ["O", 0.8919, 0.6931, 0.7284], ["O", 0.0452, 0.9763, 0.5383], ["O", 0.7209, 0.2615, 0.5202], ["O", 0.0472, 0.1354, 0.6951], ["O", 0.4375, 0.6405, 0.9067], ["Ta", 0.0516, 0.1698, 0.7522], ["O", 0.9031, 0.2155, 0.9555], ["La", 0.1191, 0.4367, 0.7613], ["O", 0.3858, 0.2465, 0.943], ["Ta", 0.9241, 0.8682, 0.9244], ["Ta", 0.3991, 0.0071, 0.9095], ["O", 0.786, 0.9078, 0.7483], ["O", 0.5279, 0.924, 0.5035], ["O", 0.9376, 0.6902, 0.9484], ["Ta", 0.5736, 0.0889, 0.6554], ["Ta", 0.528, 0.7767, 0.5178], ["O", 0.4625, 0.4311, 0.893], ["Ta", 0.2004, 0.7332, 0.7617], ["O", 0.2291, 0.0763, 0.5611], ["O", 0.4548, 0.0865, 0.5664], ["O", 0.3127, 0.4219, 0.7705], ["O", 0.2783, 0.9783, 0.9447], ["O", 0.0803, 0.6305, 0.6408], ["O", 0.7129, 0.7522, 0.6902], ["Ta", 0.2429, 0.4763, 0.5105], ["O", 0.3947, 0.4915, 0.5017], ["Ta", 0.5194, 0.6974, 0.787], ["La", 0.3155, 0.2067, 0.7699], ["O", 0.5929, 0.6641, 0.4796], ["O", 0.775, 0.56, 0.5342], ["O", 0.5232, 0.9404, 0.8802], ["O", 0.7804, 0.3464, 0.6495], ["O", 0.8723, 0.4711, 0.9631], ["O", 0.1402, 0.5492, 0.8216], ["Ta", 0.6514, 0.3403, 0.6213], ["O", 0.5283, 0.7825, 0.6524], ["O", 0.0844, 0.8642, 0.9385], ["O", 0.6813, 0.3377, 0.8024], ["O", 0.793, 0.9258, 0.6627], ["O", 0.0971, 0.6055, 0.9863], ["O", 0.315, 0.6364, 0.7678], ["Ta", 0.3396, 0.1399, 0.5949], ["O", 0.7889, 0.9538, 0.8284], ["O", 0.694, 0.7805, 0.5275], ["Ta", 0.7903, 0.1542, 0.9266], ["O", 0.13, 0.7654, 0.8102], ["O", 0.763, 0.3794, 0.7263], ["Ta", 0.6324, 0.2736, 0.7457], ["Ta", 0.674, 0.8303, 0.6428], ["O", 0.9989, 0.9006, 0.7146], ["La", 0.0522, 0.4667, 0.5872], ["Ta", 0.6819, 0.3187, 0.8563], ["La", 0.6298, 0.0866, 0.5413], ["O", 0.01, 0.5519, 0.8899], ["O", 0.372, 0.0427, 0.7311], ["O", 0.3605, 0.1221, 0.8772], ["O", 0.2356, 0.3269, 0.4983], ["La", 0.7779, 0.76, 0.8358], ["O", 0.2384, 0.4999, 0.5659], ["O", 0.6225, 0.1194, 0.4726], ["O", 0.6258, 0.1988, 0.6936], ["O", 0.8938, 0.876, 0.9831], ["O", 0.8974, 0.3649, 0.568], ["O", 0.9608, 0.3021, 0.7359], ["O", 0.507, 0.0465, 0.9472], ["La", 0.1627, 0.9777, 0.6872], ["O", 0.8879, 0.7571, 0.5107], ["O", 0.6717, 0.2336, 0.9485], ["O", 0.1706, 0.0763, 0.7558], ["O", 0.1922, 0.2855, 0.7159], ["O", 0.4291, 0.1118, 0.6466], ["O", 0.0257, 0.4732, 0.7023], ["O", 0.7221, 0.0295, 0.9642], ["O", 0.0954, 0.8791, 0.6335], ["O", 0.1694, 0.1954, 0.9771], ["La", 0.6993, 0.5788, 0.7212], ["Ta", 0.907, 0.9181, 0.5268], ["O", 0.2135, 0.1427, 0.6411], ["Ta", 0.6469, 0.9492, 0.9233], ["O", 0.9018, 0.0154, 0.9163], ["O", 0.6654, 0.4098, 0.5732], ["O", 0.5499, 0.4139, 0.7338], ["Ta", 0.134, 0.2583, 0.6648], ["O", 0.359, 0.3094, 0.8316], ["O", 0.6285, 0.1882, 0.6117], ["O", 0.5361, 0.8185, 0.9369], ["Ta", 0.8909, 0.3779, 0.6911], ["O", 0.2412, 0.8938, 0.4999], ["O", 0.394, 0.7331, 0.4988], ["O", 0.1275, 0.7796, 0.5636], ["O", 0.3094, 0.4273, 0.9791], ["O", 0.4981, 0.7681, 0.5732], ["O", 0.7146, 0.1436, 0.769], ["O", 0.7238, 0.7312, 0.6046], ["O", 0.9382, 0.6266, 0.5831], ["O", 0.3097, 0.8881, 0.5874], ["Ta", 0.4044, 0.2826, 0.8818], ["Ta", 0.8136, 0.6939, 0.5578], ["O", 0.6774, 0.4535, 0.8828], ["O", 0.9247, 0.6417, 0.8179], ["O", 0.4056, 0.7136, 0.8345], ["La", 0.3265, 0.5253, 0.8389], ["Ta", 0.7911, 0.397, 0.5332], ["O", 0.9455, 0.0855, 0.7811], ["Ta", 0.4209, 0.5008, 0.7398], ["O", 0.1926, 0.5921, 0.476], ["Ta", 0.986, 0.6241, 0.6884], ["O", 0.3433, 0.8603, 0.8894], ["O", 0.6184, 0.972, 0.6199], ["O", 0.5569, 0.2428, 0.8706], ["O", 0.3347, 0.6619, 0.6238], ["Ta", 0.4942, 0.7751, 0.8752], ["O", 0.607, 0.561, 0.9616], ["O", 0.5641, 0.9735, 0.6958], ["Ta", 0.2235, 0.8074, 0.9241], ["Ta", 0.0488, 0.6601, 0.8469], ["O", 0.0668, 0.4684, 0.5189]]}, "structure_after_r2scan": {"lattice_angstrom": [[12.219, 0.0, 0.0], [0.0, 12.219, 0.0], [0.0, 0.0, 33.44]], "sites_fractional": [["In", 0.9927, 0.9871, 0.4484], ["In", 0.243, 0.2493, 0.447], ["In", 0.9883, 0.4817, 0.4671], ["In", 0.2696, 0.7441, 0.4645], ["In", 0.5276, 0.0044, 0.4457], ["In", 0.7253, 0.2523, 0.4565], ["In", 0.4943, 0.5689, 0.463], ["In", 0.7708, 0.7438, 0.46], ["As", 0.1125, 0.3802, 0.4097], ["As", 0.3725, 0.1172, 0.4099], ["As", 0.1332, 0.8623, 0.4134], ["As", 0.3702, 0.6391, 0.4051], ["As", 0.6083, 0.3954, 0.4167], ["As", 0.8747, 0.1387, 0.4137], ["As", 0.6419, 0.8628, 0.4073], ["As", 0.8852, 0.6133, 0.4143], ["In", 0.9987, 0.2501, 0.3641], ["In", 0.2434, 0.9933, 0.3649], ["In", 0.9983, 0.7465, 0.3667], ["In", 0.2498, 0.5002, 0.3653], ["In", 0.5039, 0.2586, 0.3675], ["In", 0.756, 0.0046, 0.3661], ["In", 0.5046, 0.7539, 0.3631], ["In", 0.7476, 0.4971, 0.3684], ["As", 0.125, 0.125, 0.3197], ["As", 0.375, 0.375, 0.3197], ["As", 0.125, 0.625, 0.3197], ["As", 0.375, 0.875, 0.3197], ["As", 0.625, 0.125, 0.3197], ["As", 0.875, 0.375, 0.3197], ["As", 0.625, 0.625, 0.3197], ["As", 0.875, 0.875, 0.3197], ["In", 0.0, 0.0, 0.274], ["In", 0.25, 0.25, 0.274], ["In", 0.0, 0.5, 0.274], ["In", 0.25, 0.75, 0.274], ["In", 0.5, 0.0, 0.274], ["In", 0.75, 0.25, 0.274], ["In", 0.5, 0.5, 0.274], ["In", 0.75, 0.75, 0.274], ["As", 0.125, 0.375, 0.2284], ["As", 0.375, 0.125, 0.2284], ["As", 0.125, 0.875, 0.2284], ["As", 0.375, 0.625, 0.2284], ["As", 0.625, 0.375, 0.2284], ["As", 0.875, 0.125, 0.2284], ["As", 0.625, 0.875, 0.2284], ["As", 0.875, 0.625, 0.2284], ["In", 0.0, 0.25, 0.1827], ["In", 0.25, 0.0, 0.1827], ["In", 0.0, 0.75, 0.1827], ["In", 0.25, 0.5, 0.1827], ["In", 0.5, 0.25, 0.1827], ["In", 0.75, 0.0, 0.1827], ["In", 0.5, 0.75, 0.1827], ["In", 0.75, 0.5, 0.1827], ["As", 0.125, 0.125, 0.137], ["As", 0.375, 0.375, 0.137], ["As", 0.125, 0.625, 0.137], ["As", 0.375, 0.875, 0.137], ["As", 0.625, 0.125, 0.137], ["As", 0.875, 0.375, 0.137], ["As", 0.625, 0.625, 0.137], ["As", 0.875, 0.875, 0.137], ["In", 0.003, 0.9997, 0.0926], ["In", 0.2553, 0.2475, 0.0906], ["In", 0.9893, 0.507, 0.0941], ["In", 0.2487, 0.7602, 0.0906], ["In", 0.5054, 0.9942, 0.0891], ["In", 0.7517, 0.2473, 0.0905], ["In", 0.5092, 0.4897, 0.0894], ["In", 0.7392, 0.7565, 0.0926], ["As", 0.1131, 0.3764, 0.0522], ["As", 0.3895, 0.1308, 0.0414], ["As", 0.126, 0.8843, 0.0422], ["As", 0.3897, 0.6365, 0.0474], ["As", 0.6186, 0.3531, 0.0396], ["As", 0.8943, 0.1359, 0.0471], ["As", 0.6135, 0.8579, 0.0411], ["As", 0.8595, 0.6252, 0.0491], ["In", 0.0098, 0.2742, 0.9933], ["In", 0.2282, 0.0452, 0.9998], ["In", 0.992, 0.7448, 0.0057], ["In", 0.2243, 0.5326, 0.017], ["In", 0.5255, 0.21, 0.9803], ["In", 0.7844, 0.9715, 0.0193], ["In", 0.4517, 0.7134, 0.9774], ["In", 0.747, 0.4895, 0.0016], ["O", 0.6612, 0.6622, 0.7854], ["La", 0.3501, 0.4568, 0.6253], ["O", 0.9175, 0.7422, 0.6578], ["O", 0.6861, 0.0574, 0.8918], ["Ta", 0.2363, 0.329, 0.9493], ["O", 0.2461, 0.8372, 0.7362], ["O", 0.2818, 0.7467, 0.9664], ["O", 0.3396, 0.4938, 0.6945], ["O", 0.8038, 0.0217, 0.5421], ["Ta", 0.0245, 0.7581, 0.6096], ["O", 0.1784, 0.3711, 0.6373], ["O", 0.6228, 0.666, 0.8814], ["O", 0.1115, 0.2587, 0.7906], ["O", 0.5053, 0.6275, 0.7333], ["Ta", 0.8551, 0.8318, 0.7037], ["O", 0.8002, 0.2356, 0.8745], ["O", 0.9495, 0.7873, 0.8751], ["Ta", 0.5712, 0.5375, 0.9081], ["O", 0.0995, 0.6438, 0.7294], ["O", 0.8428, 0.3971, 0.4832], ["O", 0.9807, 0.2991, 0.6522], ["O", 0.477, 0.5345, 0.8009], ["O", 0.0946, 0.401, 0.9505], ["Ta", 0.4134, 0.9027, 0.7158], ["O", 0.1695, 0.7017, 0.8893], ["O", 0.5696, 0.8015, 0.83], ["O", 0.8565, 0.9008, 0.4699], ["O", 0.4607, 0.8212, 0.7607], ["O", 0.5305, 0.4053, 0.6466], ["Ta", 0.996, 0.5431, 0.9441], ["Ta", 0.1813, 0.9162, 0.5475], ["O", 0.8993, 0.827, 0.5801], ["O", 0.3367, 0.8715, 0.6666], ["O", 0.4903, 0.2155, 0.7599], ["O", 0.3404, 0.2745, 0.5914], ["O", 0.849, 0.5254, 0.6766], ["Ta", 0.7882, 0.0189, 0.7813], ["O", 0.7523, 0.8445, 0.9124], ["Ta", 0.3899, 0.7899, 0.6173], ["O", 0.2589, 0.353, 0.8945], ["O", 0.8847, 0.6843, 0.7287], ["O", 0.0278, 0.9512, 0.5207], ["O", 0.7145, 0.2564, 0.5198], ["O", 0.0384, 0.1301, 0.6973], ["O", 0.4465, 0.6389, 0.9174], ["Ta", 0.0386, 0.1619, 0.7545], ["O", 0.9052, 0.215, 0.9518], ["La", 0.1092, 0.4295, 0.7613], ["O", 0.3866, 0.2472, 0.942], ["Ta", 0.9158, 0.8679, 0.9247], ["Ta", 0.3969, 0.0042, 0.9101], ["O", 0.7794, 0.8928, 0.7507], ["O", 0.5334, 0.9297, 0.5035], ["O", 0.9327, 0.6857, 0.9477], ["Ta", 0.5597, 0.0749, 0.6543], ["Ta", 0.5483, 0.7864, 0.5199], ["O", 0.4633, 0.4302, 0.891], ["Ta", 0.1904, 0.7222, 0.7644], ["O", 0.2031, 0.068, 0.5605], ["O", 0.4356, 0.0861, 0.5602], ["O", 0.3021, 0.4184, 0.7716], ["O", 0.2718, 0.9764, 0.9438], ["O", 0.0754, 0.627, 0.6411], ["O", 0.704, 0.7399, 0.6903], ["Ta", 0.2455, 0.4776, 0.5135], ["O", 0.3977, 0.4952, 0.505], ["Ta", 0.5079, 0.69, 0.7898], ["La", 0.3039, 0.1954, 0.7719], ["O", 0.6214, 0.6737, 0.4834], ["O", 0.7505, 0.5483, 0.5391], ["O", 0.5204, 0.9378, 0.8813], ["O", 0.7783, 0.3307, 0.6495], ["O", 0.8817, 0.4593, 0.965], ["O", 0.1329, 0.558, 0.8172], ["Ta", 0.6409, 0.3208, 0.6272], ["O", 0.5177, 0.7749, 0.6525], ["O", 0.0755, 0.867, 0.9377], ["O", 0.6755, 0.3215, 0.7989], ["O", 0.7802, 0.9164, 0.664], ["O", 0.0968, 0.6041, 0.9843], ["O", 0.3145, 0.6362, 0.771], ["Ta", 0.3241, 0.129, 0.5927], ["O", 0.7661, 0.9544, 0.8287], ["O", 0.71, 0.81, 0.5333], ["Ta", 0.7887, 0.1528, 0.9255], ["O", 0.116, 0.7708, 0.8102], ["O", 0.7522, 0.3703, 0.7246], ["Ta", 0.6215, 0.2652, 0.7429], ["Ta", 0.6647, 0.818, 0.6433], ["O", 0.9871, 0.8952, 0.7137], ["La", 0.0501, 0.4571, 0.5896], ["Ta", 0.6826, 0.3136, 0.8533], ["La", 0.6218, 0.089, 0.5414], ["O", 0.0087, 0.5507, 0.8884], ["O", 0.3536, 0.0302, 0.7302], ["O", 0.3614, 0.1184, 0.8768], ["O", 0.2478, 0.327, 0.499], ["La", 0.7673, 0.7595, 0.8371], ["O", 0.2356, 0.4952, 0.5687], ["O", 0.6192, 0.1231, 0.4709], ["O", 0.6118, 0.2014, 0.6875], ["O", 0.8872, 0.8731, 0.9826], ["O", 0.8965, 0.3595, 0.5682], ["O", 0.9534, 0.2972, 0.7366], ["O", 0.5028, 0.0467, 0.9481], ["La", 0.1537, 0.9722, 0.6898], ["O", 0.8826, 0.7251, 0.5117], ["O", 0.6718, 0.2349, 0.9473], ["O", 0.1559, 0.0661, 0.7582], ["O", 0.1906, 0.2756, 0.7167], ["O", 0.4158, 0.0919, 0.6421], ["O", 0.0215, 0.4648, 0.7006], ["O", 0.7202, 0.0323, 0.9652], ["O", 0.0868, 0.876, 0.6337], ["O", 0.1698, 0.1989, 0.9755], ["La", 0.692, 0.5701, 0.7242], ["Ta", 0.8787, 0.9013, 0.5281], ["O", 0.2007, 0.1338, 0.6412], ["Ta", 0.642, 0.9496, 0.9257], ["O", 0.8948, 0.0143, 0.915], ["O", 0.6615, 0.3854, 0.5782], ["O", 0.5418, 0.409, 0.7332], ["Ta", 0.1273, 0.2499, 0.6664], ["O", 0.3582, 0.3007, 0.831], ["O", 0.6124, 0.1742, 0.6101], ["O", 0.5313, 0.8218, 0.9384], ["Ta", 0.884, 0.3703, 0.6908], ["O", 0.2488, 0.8858, 0.5009], ["O", 0.4237, 0.7288, 0.4936], ["O", 0.1137, 0.7764, 0.5632], ["O", 0.3099, 0.434, 0.9768], ["O", 0.4955, 0.7758, 0.5726], ["O", 0.698, 0.1305, 0.7621], ["O", 0.7147, 0.7185, 0.6052], ["O", 0.9323, 0.6193, 0.5843], ["O", 0.2972, 0.8846, 0.5858], ["Ta", 0.4059, 0.2781, 0.8815], ["Ta", 0.8075, 0.6778, 0.5593], ["O", 0.6796, 0.4518, 0.8771], ["O", 0.9129, 0.6416, 0.8185], ["O", 0.4039, 0.6934, 0.8409], ["La", 0.3158, 0.5112, 0.8382], ["Ta", 0.7816, 0.3889, 0.537], ["O", 0.9286, 0.0797, 0.7816], ["Ta", 0.4141, 0.496, 0.7413], ["O", 0.2001, 0.5971, 0.4809], ["Ta", 0.98, 0.6162, 0.6891], ["O", 0.3414, 0.8559, 0.8903], ["O", 0.6089, 0.9606, 0.6194], ["O", 0.5574, 0.2415, 0.8696], ["O", 0.3313, 0.6588, 0.6198], ["Ta", 0.4914, 0.7711, 0.8783], ["O", 0.6245, 0.5357, 0.9591], ["O", 0.5483, 0.967, 0.6966], ["Ta", 0.2146, 0.8098, 0.9238], ["Ta", 0.0387, 0.6635, 0.8466], ["O", 0.0722, 0.4605, 0.5192]]}, "definitions": "The barrier for holes is the channel's valence edge less the insulator's, and that for electrons is the insulator's conduction edge less the channel's. By our own rule, the glass's valence edge passes over one filled level for every 20 anions, which in oxides usually puts it 0.2 to 0.7 eV under the highest, and with nitrogen can put it further. Its conduction edge passes over up to as many empty levels that are spread over fewer than ten atoms.", "run_times": ["r²SCAN and HSE06 on the channel's crystal in our DFT code (8 atoms): 52 s on 16 vCPUs (AMD EPYC).", "melt, quench and vibrations of the glass with PET-MAD, 6 runs (99 atoms): 1,501 to 2,446 s each on 4 vCPUs (AMD EPYC).", "r²SCAN relaxation of the glass in our DFT code, 6 runs (99 atoms): 170 to 598 s each on 16 vCPUs (AMD EPYC, Intel Xeon).", "levels of the glass in our DFT code, once with HSE06 and twice with dielectric-dependent PBE0, 6 runs (99 atoms): 294 to 474 s each on 16 vCPUs (AMD EPYC, Intel Xeon).", "melt and quench of the insulator on the channel with PET-MAD, 10 runs (245 atoms): 553 to 1,244 s each on 16 vCPUs (AMD EPYC, Intel Xeon).", "r²SCAN relaxation of the stack in our DFT code, 10 runs (245 atoms): 449 to 1,393 s each on 16 vCPUs (AMD EPYC, Intel Xeon)."]}